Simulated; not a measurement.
{"formula": "Y6SbAs2S3", "space_group": "C2/m", "property": "optical response and colour of a metal", "method": {"name": "r²SCAN", "program": "dft", "known_error": "In our tests on 21 metals, its reflectance near 633 nm missed the measured one by 4 percentage points in the median, but by 19 to 28 in copper, TiN and AuAl₂, and in an earlier test by 38 in VN."}, "notes": ["The spectrum is that of independent particles, without local fields or spin–orbit coupling. The free electrons' damping isn't calculated, but taken as 0.1 eV. The transitions between bands are smeared by 0.1 eV, and their lifetimes, which would smooth peaks and dips, are left out.", "A reflectance is a flat surface's at normal incidence, and the colour is that of its mirror reflection in daylight. They and ε are means over polarisations. The film is free-standing and has that mean ε, and the sunlight is AM1.5G. The sphere is far smaller than the wavelength, and a value for a range is a mean over photon energy. The dip is the lowest clear local minimum from 390 to 750 nm, and its place is only rough.", "The lowest plasmon is taken as the first energy at which ε₁ rises through zero with an ε₂ under 2, or under 5 if that zero is sharp. The strongest peak of energy loss can lie far higher."], "values": {"unscreened_plasma_energy_of_free_electrons_eV": 4.0, "least_unscreened_plasma_energy_over_polarisations_eV": 3.54, "polarisation_of_plasmon_and_onset": "in the direction in which the crystal conducts best", "lowest_plasmon_eV": 1.6, "interband_onset_eV": null, "width_of_clear_window_above_plasmon_eV": 0.0, "reflectance_percent": {"450 nm": 27, "550 nm": 21, "633 nm": 17, "650 nm": 16}, "permittivity_at_633_nm": {"ε1": 3.4, "ε2": 3.2}, "dip_in_reflectance": {"wavelength_nm": 720, "reflectance_percent": 14}, "interband_ε2": {"0.5 eV": 31, "0.75 eV": 7.5, "1 eV": 3.4, "1.25 eV": 1.9, "1.5 eV": 1.7, "2 eV": 3.0, "3 eV": 6.9, "5 eV": 7.2}, "colour_CIELAB": {"L*": 53, "a*": -3, "b*": -11, "C*": 11}, "sunlight_absorbed_by_an_opaque_piece_percent": 55, "daylight_through_a_10_nm_film_percent": 66, "width_of_hyperbolic_range_eV": 0.0, "absorption_of_a_small_sphere_in_water_um2_per_um3": {"400 to 700 nm": 12, "700 to 1350 nm": 23}, "mean_interband_ε2_from_800_to_2500_nm": 6.1}, "structure": {"cell": {"a": 17.694, "b": 4.07, "c": 8.128, "beta": 102.88}, "sites": [["Y", "4i", 0.1673, 0, 0.5826], ["Y", "4i", 0.1727, 0, 0.0891], ["Y", "4i", 0.4994, 0, 0.732], ["Sb", "2a", 0, 0, 0], ["As", "4i", 0.3327, 0, 0.6658], ["S", "2c", 0, 0, 0.5], ["S", "4i", 0.3344, 0, 0.1674]], "relaxed_in": "r²SCAN", "starting_structure": "a calculated one from the Alexandria database"}, "ground_state": {"method": "r²SCAN", "program": "dft", "energy_above_hull_meV_per_atom": 31, "magnetic_order": "none"}, "notes_on_the_results": {"notes": ["The free electrons' plasma energy is 4.00 eV (4.5 at 5° from a, 3.9 along b and 3.5 nearly perpendicular to the ab plane). The plasmon is given for light polarised in the direction in which the crystal conducts best. With the transitions between bands, the lowest plasmon lies at 1.60 eV, where that polarisation's ε₁ rises through zero and ε₂, with the free electrons' part, is 2.0.", "Up to 8 eV, the mean ε₂ of the transitions between bands has a local peak of 7.9 at 5.6 eV. For light polarised in the direction in which the crystal conducts best, the ε₂ of the transitions between bands is already over 1 at 0.3 eV, the lowest energy that is looked at, so no onset is given. It is over 1 at the plasmon, so no clear window, in which it would stay under 1, opens there.", "At 633 nm, depending on the polarisation, the reflectance runs from 14 to 20%, a contrast of 5 points by the unrounded values.", "Between 0.5 and 5 eV, a small sphere of it in water absorbs with its most prominent peak at 1.41 eV, where its cross-section for each volume is 68 μm² per μm³ and ε is −3.5 + 1.9i for the polarisation that absorbs most. The sphere's plasmon needs ε₁ near −3.5 and a small ε₂.", "From 6.80 eV to 7.28 eV, ε₁ is negative for one polarisation and positive for another, and that is the widest of several such stretches. But to count as hyperbolic it has to be larger in size than ε₂ in both, and no such range is 0.05 eV wide. Within that stretch it comes nearest at 7.08 eV, where ε is −1.2 + 7.0i along b and 1.2 + 7.4i at 38° from a."]}, "run_times": {"this_property": ["r²SCAN single point with independent-particle optics (12 atoms, 240 k-points, 120-point k-mesh for the optics, 176 bands, k·p interpolation between the k-points): 51 s on 16 vCPUs (AMD EPYC)."]}}